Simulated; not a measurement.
{"material": "amorphous Zr₆₇W₂₁Si₁₂", "nominal_atomic_percent": {"Si": 12.0, "W": 21.0, "Zr": 67.0}, "how_its_cells_were_made": "The learned potential PET-MAD-S 1.6 cooled 6 melts of about 100 atoms (starting temperature 2600 to 3000 K) at 29 to 33 K/ps, with its pressure corrected to DFT's, to 45% of their starting temperature, and then to 300 K in a few ps. VASP, in r²SCAN at one k-point, without spin, then relaxed each glass's atoms and volume at 0 K. So fast a quench leaves more disorder than a real glass has, and the composition may really crystallise or unmix.", "cell": "Number 4 of 6. One cell's values scatter about the glass's.", "atoms_in_the_cell": {"Si": 12, "W": 21, "Zr": 67}, "structure": {"method": "A learned potential's quench, relaxed in r²SCAN by VASP.", "cubic_cell_side_angstrom": 12.692, "positions_angstrom": {"Si": [[2.13, 6.58, 1.36], [9.59, 8.29, 0.66], [4.49, 7.1, 9.17], [7.16, 0.24, 7.24], [0.98, 7.31, 9.98], [6.89, 10.46, 3.48], [9.92, 6.8, 9.25], [3.15, 2.33, 8.66], [2.16, 4.11, 4.2], [11.18, 2.14, 6.15], [6.46, 3.68, 1.75], [2.28, 0.77, 2.48]], "W": [[10.14, 3.72, 12.39], [4.94, 9.14, 7.69], [12.51, 0.17, 1.93], [8.4, 7.88, 11.09], [2.69, 10.76, 7.35], [0.44, 5.57, 3.11], [10.31, 6.19, 11.98], [5.96, 6.89, 11.3], [3.75, 1.38, 4.34], [1.43, 8.48, 12.3], [10.89, 10.61, 1.01], [2.74, 0.67, 6.78], [7.26, 4.65, 6.83], [3.63, 8.84, 5.47], [9.99, 2.25, 10.07], [3.46, 6.14, 3.64], [11.84, 7.34, 4.54], [2.83, 3.43, 6.42], [1.85, 6.63, 5.64], [2.43, 7.96, 7.85], [9.1, 10.48, 11.81]], "Zr": [[8.25, 2.29, 5.57], [8.59, 11.6, 5.21], [9.16, 8.54, 3.41], [3.77, 11.51, 11.95], [7.6, 2.18, 12.31], [11.79, 10.57, 3.65], [0.3, 2.27, 8.21], [0.07, 4.53, 6.07], [7.84, 5.86, 0.67], [8.07, 12.49, 10.13], [6.96, 9.07, 0.88], [9.85, 0.38, 7.7], [3.09, 6.21, 11.44], [5.05, 4.43, 9.04], [0.75, 1.81, 4.58], [7.41, 2.42, 8.91], [12.64, 12.2, 6.62], [8.74, 11.82, 2.09], [10.46, 9.47, 6.13], [3.07, 9.37, 10.14], [11.95, 2.95, 1.85], [9.91, 4.05, 7.72], [7.14, 7.11, 8.48], [4.74, 6.03, 6.44], [0.27, 11.09, 11.77], [11.46, 8.43, 11.15], [1.57, 10.83, 1.5], [10.58, 0.74, 3.92], [11.83, 4.9, 9.91], [4.98, 3.75, 4.02], [7.48, 10.33, 7.76], [4.46, 11.36, 2.49], [7.38, 5.53, 3.91], [0.72, 9.33, 5.9], [10.41, 5.71, 2.18], [5.31, 2.19, 6.73], [4.93, 1.41, 10.71], [4.94, 12.0, 8.74], [8.89, 2.83, 2.37], [0.19, 5.33, 12.66], [2.02, 5.15, 8.5], [10.19, 0.68, 0.04], [5.44, 8.15, 3.35], [12.19, 7.16, 7.64], [11.28, 12.38, 10.03], [12.44, 2.3, 11.4], [10.41, 4.25, 4.53], [5.2, 11.51, 5.67], [1.96, 8.52, 3.28], [4.87, 5.89, 1.37], [3.97, 8.74, 0.54], [1.86, 0.86, 12.59], [9.85, 9.64, 9.05], [12.16, 8.01, 1.6], [6.93, 8.5, 5.64], [0.27, 9.88, 8.86], [6.56, 12.04, 0.05], [4.63, 1.69, 1.11], [5.59, 4.17, 11.88], [2.18, 11.58, 4.51], [9.36, 6.7, 6.2], [6.25, 9.65, 10.52], [1.92, 12.65, 9.51], [2.4, 3.71, 1.59], [6.51, 0.88, 3.36], [2.57, 3.29, 11.11], [8.3, 4.85, 10.34]]}}, "density": {"method": "The volume that VASP's r²SCAN gave after the learned potential's quench.", "known_error": "Against 31 measured amorphous metals it was 3% high on average, and its root-mean-square error in a change was 9%.", "g_per_cm3": 8.37}, "resistivity": {"method": "Calculated by the Kubo–Greenwood formula, in r²SCAN without spin, by our plane-wave PAW DFT code, at 500 eV on a shifted 3×3×3 mesh. The formula's delta function is broadened to a half-width of 0.1 eV at 1/e of its height. The conductivity is averaged over the axes. The structure is VASP's relaxed one, with no thermal motion, so the temperature enters only by the Fermi function. Spin–orbit coupling, localisation beyond the cell, and a real sample's impurities, voids and surfaces are left out.", "known_error": "It narrowly missed our bar on 93 measured amorphous metals with under 40% of Mn, Fe and Co. It was about 10% low on average, and the root-mean-square error of the logarithm was 26% (32% among films), against 53% for one constant. By a split made afterwards, the 71 that are based on transition metals give 21% against 28%, with 83% of clearly different pairs in the right order, where our bar is 85%. All ten that measure over 300 µΩ cm came out at 0.4 to 0.7 of that. Only one of the 93 held nitrogen, and none was a boride or phosphide of an early transition metal.", "at_300_k_microohm_cm": 159.0, "at_other_broadenings_microohm_cm": {"0.05 eV": 161.0, "0.2 eV": 156.0, "0.4 eV": 152.0}, "notes_on_the_results": {"cautions": ["Among the checked alloys that were calculated at 100 to 200 µΩ cm, one constant did as well as this method (22%), so a small difference from another such alloy may not be real."]}}, "density_of_states": {"method": "Our sums over the same levels, in r²SCAN without spin, by our plane-wave PAW DFT code, each broadened by exp(−x²/s²) with s = 0.15 eV, and counting both spins.", "known_error": "It wasn't checked against measurements. A measured Sommerfeld coefficient is larger than the bare one, by the electrons' coupling to vibrations and spins.", "at_the_fermi_level_per_ev_and_atom": 0.95}, "run_times": ["r²SCAN ground state and Kubo–Greenwood sums in our DFT code (100 atoms): 306 s on 16 vCPUs (AMD EPYC)."]}